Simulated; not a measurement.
{"formula": "Hf2ON2", "space_group": "I4/mmm", "property": "point defect", "of": {"defect": "C on O's site"}, "method": {"name": "HSE06 supercell at one k-point, with the atoms held where r²SCAN left them after a search in PBEsol, and corrected for its size", "program": "VASP 6.6.1, with our DFT code for the band gap and the permittivities, and pydefect 0.10.1 for the correction", "known_error": "Only two deep acceptors' levels were checked, which were 0.06 and 0.13 eV deeper than measured."}, "notes": ["Charges from +4 to −2 were calculated, in a supercell of 60 atoms whose images lie 10.9 Å apart. There, at one mean-value k-point, away from Γ, VASP relaxed 20 defect structures with PBEsol, and then, with r²SCAN, the best at each charge that the defect held. A relaxation stops, often at its first step in the second functional, once it is predicted to gain under 4 meV more in the first or 8 meV in the second, and that gain is counted. One that runs out of steps may have up to 50 meV left. The size correction (after Kumagai and Oba) uses a static permittivity of 6.4 to 15.0 by axis.", "VASP then ran HSE06 on seven of the defect's structures and on the perfect cell, with the atoms held. Those are the states that were stable in r²SCAN or might become so, and the hybrid hasn't tested any other charge. The valence-band top is the perfect cell's highest level, moved by r²SCAN's step from its k-point to the true top, and the gap of 3.0 eV is HSE06's by our DFT code. These values leave out spin–orbit coupling, which hardly changes the ground state's gap.", "Each charge's spin was chosen in PBEsol, at a k-point that splits degenerate levels, so a higher one may be the true one. Only the nearest neighbours are listed, so longer bonds may be left out.", "The remaining notes are on the crystal's structure and ground state.", "The gap in r²SCAN is typically 20 to 30% too narrow, by our tests."], "caution": "Some of these results are doubtful; see the notes after them.", "structure": {"cell": {"a": 3.991, "c": 10.852}, "sites": [["Hf", "4e", 0, 0, 0.179], ["O", "2a", 0, 0, 0], ["N", "4d", 0, 0.5, 0.25]], "relaxed_in": "r²SCAN", "starting_structure": "a calculated one from the Open Quantum Materials Database"}, "values": {"host_band_gap_eV": 3.02, "stable_charges": [2, 0, -1], "transition_levels": [{"charges": "+2/0", "above_valence_band_eV": 0.21, "below_conduction_band_eV": 2.81}, {"charges": "0/-1", "above_valence_band_eV": 2.31, "below_conduction_band_eV": 0.72}]}, "ground_state": {"method": "r²SCAN", "program": "our DFT code", "energy_above_hull_meV_per_atom": 46, "magnetic_order": "none"}, "notes_on_the_results": {"notes": ["As the Fermi level rises through the gap, the defect's charge goes from +2 to 0, then −1. (+2/0) lies 0.21 eV above the valence-band top and 2.81 eV below the conduction-band bottom. It takes more than one electron at once (negative U), and there the charge +1 lies 0.43 eV higher. (0/−1) lies 2.31 eV above the valence-band top and 0.72 eV below the conduction-band bottom.", "Counting from the valence-band top, the study from r²SCAN's energies, in the same gap, has (+2/0) at 0.04 eV; (0/−1) at 2.14 eV; (−1/−2) at 2.97 eV.", "At a charge of −1, with one unpaired electron and 68% of the atoms' spin on one C, it has 2 Hf at 2.05 Å, where O had 2 Hf at 1.94 Å. At a charge of 0, with two unpaired electrons and 76% of the atoms' spin on one C, it has 2 Hf at 2.14 Å, where O had 2 Hf at 1.94 Å. At a charge of +2, it has 1 O at 1.34 Å, where O had 2 Hf at 1.94 Å (of which 2 Hf are now 2.43 Å away), and lies 1.4 Å off the site, and one O atom has moved 1.3 Å towards the defect's site.", "At a charge of +3, HSE06 leaves a force of 1.4 eV/Å, net of any in the perfect cell, on an atom of a localised state that misses being stable by 0.28 eV, so that state might gain up to some tenths of an eV by relaxing.", "That near the valence-band top, and at so high a charge, (+2/0) may not lie in the gap at all, given the error of the correction for the cell's size.", "HSE06 often makes so wide a gap too narrow, by a few tenths of an eV or, in the widest, by over 2 eV, so levels may lie further from one edge or both than is given, and one just inside the true gap may be missed.", "The remaining notes are on the crystal's structure and ground state.", "The crystal's relaxation began in space group C2/m with 5 atoms in the primitive cell, and ended within 0.03 Å of the higher symmetry of space group I4/mmm.", "The crystal lies 46 meV per atom above another structure of this formula, one from the Materials Project in space group P1."]}, "run_times": {"this_property": ["Our DFT code, r²SCAN single point, 2 runs (5 atoms): 4 s (128 k-points) and 6 s (512 k-points) on 4 vCPUs (AMD EPYC).", "Our DFT code, HSE06 single point with band energies (5 atoms, 128 k-points, bands at 5 k-points): 42 s on 16 vCPUs (AMD EPYC).", "Our DFT code, r²SCAN single point with band energies (5 atoms, 243 k-points, bands at 4 k-points): 5 s on 4 vCPUs (AMD EPYC).", "Our DFT code, r²SCAN DFPT Γ-point phonons, permittivity and Born charges with their ground state (5 atoms, 192 k-points, 768-point k-mesh for the field's response in a reduced basis, 2,160-point k-mesh for the sum of the electric susceptibility): 2.3 min on 16 vCPUs (AMD EPYC).", "pydefect, finite-size charge corrections, 33 runs: 2 to 4 s each on 4 vCPUs, summing to 91 s.", "Its runs, timed or not, include those on the perfect crystal, and the semilocal search for the defect's structures."]}}